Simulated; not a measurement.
{"formula": "Ga2Te2S", "space_group": "Cc", "property": "orbital make-up of the electronic states", "method": {"name": "r²SCAN+rVV10, with Löwdin's projections of the states", "program": "our DFT code", "known_error": "In our tests on 61 crystals, our DFT code and VASP agreed within 0.05 eV on a centre and 1 point on a share nine times in ten, but another choice of orbitals often changes a share by 10 to 60% of itself, and typically moves a centre by 0.1 eV, or by 0.3 for an early metal's d and 0.7 for a metal's p."}, "notes": ["Our DFT code projects the states on free atoms' orbitals, made orthogonal by Löwdin's method, and our own script averages over energy, so counts and shares are approximate.", "A shell's centre is the mean energy of the middle 80% of its filled states, over all its element's atoms, and its marks are the means around their 10% and 90% points. Its count includes its share of the bonds, so a formally empty shell has one too.", "Energies are from the valence-band top, and states are counted down to −17 eV. A shell may have gaps between its marks, so its centre is a mean and needn't be a level. Weight in a distant band can pull a mark far out, and the centre too.", "The shares of the highest filled and the lowest empty state are means over any states that are degenerate with them. Those within 0.3 eV can differ, since a flatter band nearby can outweigh that state.", "The rest of the states lies in shells that aren't named, such as most elements' outer s, or in no orbital, as between the atoms.", "These states are calculated without spin–orbit coupling, which would split Te 5p.", "The remaining notes are on the crystal's structure and ground state.", "The gap in r²SCAN+rVV10 is typically 20 to 30% too narrow, by our tests.", "With spin–orbit coupling a gap in r²SCAN+rVV10 is usually too narrow, so it needn't be nearer the real one than the gap without."], "structure": {"cell": {"a": 12.02, "b": 7.522, "c": 7.362, "beta": 120.33}, "sites": [["Ga", "4a", 0, 0.0523, 0], ["Ga", "4a", 0.1761, 0.4029, 0.5117], ["Te", "4a", 0.0285, 0.3959, 0.1026], ["Te", "4a", 0.2111, 0.1152, 0.7153], ["S", "4a", 0.3703, 0.4449, 0.1327]], "relaxed_in": "r²SCAN+rVV10", "starting_structure": "a calculated one from the Open Quantum Materials Database"}, "values": {"filled_shells": {"Ga 4s": {"electrons_per_atom": 1.1, "centre_eV": -7.42, "lower_mark_eV": -12.8, "upper_mark_eV": -3.9}, "Ga 4p": {"electrons_per_atom": 1.8, "centre_eV": null, "lower_mark_eV": null, "upper_mark_eV": -1.7}, "Te 5s": {"electrons_per_atom": 1.7, "centre_eV": -10.88, "lower_mark_eV": -12.1, "upper_mark_eV": -5.6}, "Te 5p": {"electrons_per_atom": 4.2, "centre_eV": -2.39, "lower_mark_eV": -5.5, "upper_mark_eV": -0.6}, "S 3p": {"electrons_per_atom": 4.5, "centre_eV": -3.85, "lower_mark_eV": -7.0, "upper_mark_eV": -1.7}}, "shares_within_0.3_eV_of_the_valence_band_top_percent": {"Te 5p": 87, "S 3p": 4, "Ga 4p": 4, "Ga 4s": 1, "Te 5s": 1, "the rest": 2}, "shares_within_0.3_eV_of_the_conduction_band_bottom_percent": {"Ga 4s": 34, "Te 5p": 27, "Ga 4p": 16, "S 3p": 8, "Te 5s": 3, "the rest": 12}, "shares_of_the_highest_filled_state_percent": {"Te 5p": 88, "S 3p": 6, "Ga 4p": 2, "Ga 4s": 1, "Te 5s": 1, "the rest": 2}, "shares_of_the_lowest_empty_state_percent": {"Ga 4s": 33, "Ga 4p": 23, "Te 5p": 23, "S 3p": 6, "Te 5s": 1, "the rest": 14}}, "ground_state": {"method": "r²SCAN+rVV10", "program": "our DFT code", "energy_above_hull_meV_per_atom": 52, "magnetic_order": "none"}, "notes_on_the_results": {"notes": ["Part of Ga 4p lies far down, among the s bands, which pull its lower mark down to −12.6 eV, and can pull its centre too, which comes out at −5.41 eV, so neither is given as a value.", "The remaining notes are on the crystal's structure and ground state.", "Another structure of this formula, one from OQMD in space group Cc too but with its atoms arranged differently, lies 19 meV per atom below the crystal."]}, "run_times": {"this_property": ["Our DFT code, r²SCAN+rVV10 single point with density of states (10 atoms, 4×4×4 k-mesh, 9×9×9 k-mesh for the density of states): 49 s on 16 vCPUs (AMD EPYC)."]}}